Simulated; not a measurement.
{"formula": "Na5Er4Si4O16F", "space_group": "I-4", "property": "effective masses", "method": {"name": "r²SCAN without spin–orbit coupling or phonons, as the bare bands' conductivity masses, averaged over each edge's carriers at 300 K", "program": "Our DFT code and BoltzTraP2 26.3.1"}, "notes": ["A carrier's mass is the harmonic mean over directions.", "The distance to the next band is the least at one k-point, among the states within 0.1 eV of the edge.", "Real 4f levels, which are left out, can lie within the gap, and then take the place of a band edge.", "Coordinates of k are in the reciprocal axes of the conventional cell.", "The remaining notes are on the crystal's structure and ground state.", "Er is calculated as trivalent, with its 4f electrons held in the core, so their moment and levels are left out. Its PAW file is pslibrary's, regenerated with an added f projector that was set by agreement with VASP.", "The gap in r²SCAN is usually too narrow, but the 4f levels that are left out, above all Pr's and Tb's, can really lie inside a wide gap, and make the real one narrower still."], "caution": "Some of these results are doubtful; see the notes after them.", "values": {"electron_mass_mₑ": 0.51, "electron_masses_by_direction_mₑ": {"in the ab plane": 0.49, "along c": 0.53}, "electron_density_of_states_mass_mₑ": 0.5, "effective_density_of_conduction_states_at_300_K_per_cm3": 8.8e+18, "conduction_bottom_at": "Γ", "distance_to_the_next_conduction_band_eV": 1.11, "hole_mass_mₑ": 9.0, "hole_masses_by_direction_mₑ": {"in the ab plane": 20, "along c": 4.3}, "hole_density_of_states_mass_mₑ": 12, "effective_density_of_valence_states_at_300_K_per_cm3": 1e+21, "valence_top_at": "near k = (0, 0, 0.18)", "distance_to_the_next_valence_band_eV": 0.0}, "structure": {"cell": {"a": 11.447, "c": 5.369}, "sites": [["Na", "2a", 0, 0, 0], ["Na", "8g", 0.0893, 0.3948, 0.4906], ["Er", "8g", 0.1151, 0.8185, 0.4755], ["Si", "8g", 0.1043, 0.2469, 0.9885], ["O", "8g", 0.0331, 0.2057, 0.7409], ["O", "8g", 0.0489, 0.1852, 0.2339], ["O", "8g", 0.1107, 0.3882, 0.0163], ["O", "8g", 0.2038, 0.7623, 0.071], ["F", "2b", 0, 0, 0.5]], "relaxed_in": "r²SCAN", "starting_structure": "a calculated one from the Materials Project"}, "ground_state": {"method": "r²SCAN", "program": "our DFT code", "energy_above_hull_meV_per_atom": 3, "magnetic_order_without_4f_moments": "none"}, "notes_on_the_results": {"on_the_method": {"known_error": "We have no test on bands as narrow as its holes', whose masses depend strongly on the functional, and whose real carriers often hop as small polarons."}}, "run_times": {"this_property": ["Our DFT code, r²SCAN single point with band energies, 5 runs (30 atoms, 24 k-points): from 14 s (bands at 28 k-points) to 2.4 min (bands at 320 k-points) on 16 vCPUs, summing to 6.0 min.", "Our DFT code, r²SCAN single point with band energies (30 atoms, 24 k-points, bands at 1 k-point): 13 s on 4 vCPUs (AMD EPYC).", "BoltzTraP2, band interpolation and Boltzmann transport (30 atoms, 9 bands, 292 irreducible k-points): 5 s on 4 vCPUs (AMD EPYC).", "Together these used 98 vCPU-minutes."]}}